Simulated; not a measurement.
{"formula": "TiRhSn", "space_group": "Cm", "property": "effective masses", "method": {"name": "r²SCAN without spin–orbit coupling or phonons, as the bare bands' conductivity masses, averaged over each edge's carriers at 300 K", "program": "The DFT code and BoltzTraP2 26.3.1"}, "notes": ["A carrier's mass is the harmonic mean over directions.", "The distance to the next band is the least at one k-point, among the states within 0.1 eV of the edge.", "Coordinates of k are in the reciprocal axes of the conventional cell.", "The remaining notes are on the crystal's structure and ground state.", "In an intermetallic compound, boride, carbide or silicide of a transition metal, the gap in r²SCAN can be too wide as well as too narrow."], "caution": "Some of these results are doubtful; see the notes after them.", "values": {"electron_mass_mₑ": 3.2, "electron_masses_by_direction_mₑ": {"along b": 2.6, "at 3° from [10−1]": 2.8, "at 5° from [101]": 5.0}, "electron_density_of_states_mass_mₑ": 7.2, "effective_density_of_conduction_states_at_300_K_per_cm3": 4.9e+20, "conduction_bottom_at": "near k = (0.99, 0.36, −0.51)", "distance_to_the_next_conduction_band_eV": 0.17, "hole_mass_mₑ": 1.5, "hole_masses_by_direction_mₑ": {"along b": 1.2, "at 7° from a": 1.2, "at 7° from the normal to the ab plane": 2.3}, "hole_density_of_states_mass_mₑ": 1.4, "effective_density_of_valence_states_at_300_K_per_cm3": 4.2e+19, "valence_top_at": "zone-boundary point k = (0, 0, 0.5)", "distance_to_the_next_valence_band_eV": 0.38}, "structure": {"cell": {"a": 7.623, "b": 4.558, "c": 7.379, "beta": 120.02}, "sites": [["Ti", "2a", 0, 0, 0], ["Ti", "2a", 0.0903, 0, 0.5103], ["Rh", "2a", 0.2863, 0, 0.9127], ["Rh", "2a", 0.3385, 0, 0.3526], ["Sn", "2a", 0.5549, 0, 0.7695], ["Sn", "2a", 0.6439, 0, 0.2819]], "relaxed_in": "r²SCAN", "starting_structure": "a calculated one from the Alexandria database"}, "ground_state": {"method": "r²SCAN", "program": "dft", "energy_above_hull_meV_per_atom": 9, "magnetic_order": "none"}, "notes_on_the_results": {"notes": ["The gap of these bands, 0.43 eV, is well under HSE06's with spin–orbit coupling, 0.72, but HSE06 can overstate the gaps of such compounds, so either may be the nearer.", "The remaining notes are on the crystal's structure and ground state.", "Learned potentials relaxed some other structures of this formula and put them higher, and DFT didn't calculate them, so one may still be lower."], "on_the_method": {"known_error": "We have no test on bands as narrow as its electrons', whose masses depend strongly on the functional, and whose real carriers often hop as small polarons."}}, "run_times": {"this_property": ["r²SCAN single point with band energies, 3 runs (6 atoms, 196 k-points): from 11 s (bands at 1 k-point) to 19 s (bands at 261 k-points) on 4 vCPUs (AMD EPYC), summing to 48 s.", "r²SCAN single point with band energies, 3 runs (6 atoms, 196 k-points): from 8 s (bands at 306 k-points) to 14 s (bands at 320 k-points) on 16 vCPUs (AMD EPYC), summing to 32 s.", "BoltzTraP2, band interpolation and Boltzmann transport (6 atoms, 5 bands, 666 irreducible k-points): 10 s on 4 vCPUs (Intel Xeon).", "Together these used 12 vCPU-minutes."]}}